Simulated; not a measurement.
{"formula": "Co2VO3(PO4)", "space_group": "Cm", "property": "orbital make-up of the electronic states", "method": {"name": "r²SCAN+U (U = 2.3 eV on Co and 1 eV on V), with Löwdin's projections of the states", "program": "our DFT code", "known_error": "In our tests on eleven compounds of Cr to Ni, VASP's U, which acts on other orbitals than our DFT code's, gave the d states 1 to 9 points more of the valence edge, in one made the lowest empty state another band's, and moved the d states' centre up by up to 0.4 eV and the anion's p down by up to 0.6 in the five where those were compared, while another choice of orbitals often changes a share by 10 to 60% of itself."}, "notes": ["Our DFT code projects the states on free atoms' orbitals, made orthogonal by Löwdin's method, and our own script averages over energy, so counts and shares are approximate.", "A shell's centre is the mean energy of the middle 80% of its filled states, over all its element's atoms, and its marks are the means around their 10% and 90% points. Its count includes its share of the bonds, so a formally empty shell has one too.", "What a shell has below the lowest energy that is counted, as in the 2s bands of N, O and F, is left out, so its count can be short.", "Energies are from the valence-band top, and states are counted down to −12 eV. A shell may have gaps between its marks, so its centre is a mean and needn't be a level. Weight in a distant band can pull a mark far out, and the centre too.", "The U lowers the filled states of the shell that it acts on and raises the empty ones, so these figures depend on its size.", "The shares of the highest filled and the lowest empty state are means over any states that are degenerate with them. Those within 0.3 eV can differ, since a flatter band nearby can outweigh that state.", "The rest of the states lies in shells that aren't named, such as most elements' outer s, or in no orbital, as between the atoms. Most metals' empty p shells aren't projected on, so their neighbours' counts and shares take in part of that weight.", "The remaining notes are on the crystal's structure and ground state.", "In our tests on oxides, the gap in r²SCAN with a U missed measured ones by 0.5 eV on average, and was about as often too wide as too narrow.", "r²SCAN+U can choose the wrong magnetic order, or give one to a crystal that really has none."], "caution": "The crystal's structure or ground state is in some doubt; see the notes after the results.", "structure": {"cell": {"a": 6.364, "b": 8.432, "c": 4.773, "beta": 102.69}, "sites": [["Co", "4b", 0, 0.1906, 0], ["V", "2a", 0.2526, 0, 0.5962], ["P", "2a", 0.722, 0, 0.4071], ["O", "2a", 0.1181, 0, 0.2426], ["O", "2a", 0.5227, 0, 0.5426], ["O", "2a", 0.9134, 0, 0.6725], ["O", "4b", 0.2224, 0.3501, 0.2265], ["O", "4b", 0.2575, 0.171, 0.7883]], "relaxed_in": "r²SCAN+U (U = 2.3 eV on Co and 1 eV on V)", "starting_structure": "a calculated one from the Open Quantum Materials Database"}, "values": {"filled_shells": {"Co 3d": {"electrons_per_atom": 7.1, "centre_eV": -2.51, "lower_mark_eV": -5.3, "upper_mark_eV": -0.4}, "V 3d": {"electrons_per_atom": 2.9, "centre_eV": -4.1, "lower_mark_eV": -6.3, "upper_mark_eV": -1.6}, "P 3p": {"electrons_per_atom": 1.0, "centre_eV": -5.98, "lower_mark_eV": -7.1, "upper_mark_eV": -3.0}, "O 2p": {"electrons_per_atom": 5.0, "centre_eV": -3.48, "lower_mark_eV": -6.6, "upper_mark_eV": -1.1}}, "shares_within_0.3_eV_of_the_valence_band_top_percent": {"Co 3d": 59, "O 2p": 38, "V 3d": 2, "the rest": 1}, "shares_within_0.3_eV_of_the_conduction_band_bottom_percent": {"V 3d": 69, "O 2p": 20, "Co 3d": 6, "P 3p": 1, "the rest": 4}, "shares_of_the_highest_filled_state_percent": {"Co 3d": 64, "O 2p": 35, "V 3d": 1, "the rest": 1}, "shares_of_the_lowest_empty_state_percent": {"V 3d": 69, "O 2p": 22, "Co 3d": 2, "P 3p": 1, "the rest": 7}, "other_spins_edge_below_the_valence_band_top_eV": 0.09, "other_spins_edge_above_the_conduction_band_bottom_eV": 0.08, "top_and_bottom_have_opposite_spins": true}, "ground_state": {"method": "r²SCAN+U", "program": "our DFT code", "energy_above_hull_meV_per_atom": 9, "magnetic_order": "ferromagnetic", "kind_of_order_is_decided_in_this_method": false}, "notes_on_the_results": {"notes": ["The remaining notes are on the crystal's structure and ground state.", "The magnetic order is undecided, since the lowest states are too close to rank with confidence.", "The electrons with a U may settle in several states, and this is the lowest that a search found in this cell."]}, "run_times": {"this_property": ["Our DFT code, r²SCAN+U single point with density of states (11 atoms, 150 k-points, 1,452-point k-mesh for the density of states, spin-polarised): 66 s on 16 vCPUs (AMD EPYC)."]}}